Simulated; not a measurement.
{"formula": "La5RhZn4", "space_group": "P4/mmm", "property": "electric field gradients and quadrupole couplings", "method": {"name": "r²SCAN", "program": "dft", "known_error": "In our tests on 74 crystals, 83 quadrupole couplings of various elements lay typically 10% from the measured ones, and within 25% four times in five, though small ones can be far off."}, "notes": ["The gradients are for atoms at rest. Vzz is the tensor's principal value of largest size. A coupling is the size of eQVzz/h, for the isotope's tabulated quadrupole moment Q (Stone, IAEA, INDC(NDS)-0833, 2021). A site's number counts its element's sites in the structure's order."], "caution": "Some of these results are doubtful; see the notes after them.", "structure": {"cell": {"a": 3.723, "c": 18.538}, "sites": [["La", "1a", 0, 0, 0], ["La", "2g", 0, 0, 0.2034], ["La", "2g", 0, 0, 0.4106], ["Rh", "1d", 0.5, 0.5, 0.5], ["Zn", "2h", 0.5, 0.5, 0.1019], ["Zn", "2h", 0.5, 0.5, 0.3035]], "relaxed_in": "r²SCAN", "starting_structure": "a calculated one from the Alexandria database"}, "values": {"sites": {"La1": {"Vzz_1e21_V_per_m2": -0.23, "asymmetry": 0.0, "Vzz_axis": "along c", "isotope": "139La", "quadrupole_coupling_size_MHz": 1.16, "highest_NQR_line_MHz": 0.248}, "La2": {"Vzz_1e21_V_per_m2": -0.53, "asymmetry": 0.0, "Vzz_axis": "along c", "isotope": "139La", "quadrupole_coupling_size_MHz": 2.64, "highest_NQR_line_MHz": 0.565}, "La3": {"Vzz_1e21_V_per_m2": 3.54, "asymmetry": 0.0, "Vzz_axis": "along c (towards a neighbouring La)", "isotope": "139La", "quadrupole_coupling_size_MHz": 17.7, "highest_NQR_line_MHz": 3.78}, "Rh": {"Vzz_1e21_V_per_m2": -1.89, "asymmetry": 0.0}, "Zn1": {"Vzz_1e21_V_per_m2": -0.07, "asymmetry": 0.0, "isotope": "67Zn", "quadrupole_coupling_size_MHz": 0.198, "highest_NQR_line_MHz": 0.059}, "Zn2": {"Vzz_1e21_V_per_m2": 0.55, "asymmetry": 0.0, "isotope": "67Zn", "quadrupole_coupling_size_MHz": 1.62, "highest_NQR_line_MHz": 0.486}}}, "ground_state": {"method": "r²SCAN", "program": "dft", "energy_above_hull_meV_per_atom": 40, "magnetic_order": "none"}, "notes_on_the_results": {"notes": ["At Rh, Zn1 and Zn2, a coarser mesh of k-points may change the gradient by up to a quarter, or by 0.04 × 10²¹ V/m² where it is small."]}, "run_times": {"this_property": ["r²SCAN single point with electric field gradients, 2 runs (10 atoms): 15 s (864 k-points) and 22 s (1,452 k-points) on 16 vCPUs (AMD EPYC)."]}}